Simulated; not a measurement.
{"formula": "Y3Al4Si2", "space_group": "P-62m", "property": "electric field gradients and quadrupole couplings", "method": {"name": "r²SCAN", "program": "dft", "known_error": "In our tests on 74 crystals, 83 quadrupole couplings of various elements lay typically 10% from the measured ones, and within 25% four times in five, though small ones can be far off."}, "notes": ["The gradients are for atoms at rest. Vzz is the tensor's principal value of largest size. A coupling is the size of eQVzz/h, for the isotope's tabulated quadrupole moment Q (Stone, IAEA, INDC(NDS)-0833, 2021). A site's number counts its element's sites in the structure's order."], "caution": "Some of these results are doubtful; see the notes after them.", "values": {"sites": {"Y": {"Vzz_1e21_V_per_m2": 3.63, "asymmetry": 0.27}, "Al1": {"Vzz_1e21_V_per_m2": 0.05, "asymmetry": 0.0, "Vzz_axis": "along c", "isotope": "27Al", "quadrupole_coupling_size_MHz": 0.193, "highest_NQR_line_MHz": 0.058}, "Al2": {"Vzz_1e21_V_per_m2": -0.53, "asymmetry": 0.13, "Vzz_axis": "along c", "isotope": "27Al", "quadrupole_coupling_size_MHz": 1.87, "highest_NQR_line_MHz": 0.559}, "Si": {"Vzz_1e21_V_per_m2": -2.97, "asymmetry": 0.0}}}, "structure": {"cell": {"a": 7.049, "c": 4.151}, "sites": [["Y", "3f", 0.4025, 0, 0], ["Al", "1a", 0, 0, 0], ["Al", "3g", 0.7485, 0, 0.5], ["Si", "2d", "1/3", "2/3", 0.5]], "relaxed_in": "r²SCAN", "starting_structure": "a calculated one from the Alexandria database"}, "ground_state": {"method": "r²SCAN", "program": "dft", "energy_above_hull_meV_per_atom": 46, "magnetic_order": "none"}, "notes_on_the_results": {"notes": ["At Al1, a coarser mesh of k-points changes the gradient by 25%.", "By Löwdin's projections, Al1's p orbital along the axis of Vzz holds 0.72 electrons, and the two across it 0.77 each on average; Al2's p orbital along the axis of Vzz holds 0.76 electrons, and the two across it 0.71 each on average. These counts move charge from anions to cations, so they compare only between sites with like neighbours, and to about 0.03 electron. In our tests an imbalance of under 0.2 electron followed the gradient poorly.", "At Y and Si, a coarser mesh of k-points may change the gradient by up to a quarter, or by 0.04 × 10²¹ V/m² where it is small."]}, "run_times": {"this_property": ["r²SCAN single point with electric field gradients (9 atoms, 2,880 k-points): 13 s on 16 vCPUs (AMD EPYC).", "r²SCAN single point with electric field gradients (9 atoms, 1,215 k-points): 13 s on 4 vCPUs (AMD EPYC).", "r²SCAN single point (9 atoms, 588 k-points): 14 s on 4 vCPUs (AMD EPYC).", "Together these used 5.3 vCPU-minutes."]}}